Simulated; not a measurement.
{"material": "amorphous AlYO₃ on GaAs", "family": "amorphous insulators on silicon, germanium and other cubic channels", "design": {"channel": "GaAs", "host": "Al", "guest": "Y", "share": 0.5, "nitrogen": 0}, "what": "one periodic stack of amorphous AlYO₃ and GaAs(001), with two interfaces", "formula": "Al28Ga48Y28As40O96", "method": "A stack is periodic, with two abrupt interfaces on GaAs(001), and has no native oxide, interlayer, hydrogen or fixed charge. Both of the channel's faces end in Ga. The insulator has just enough extra anions to take the electrons of the faces' cut bonds. The insulator was melted and quenched between the faces by the learned potential PET-MAD, with every mass set to 25 u, under restraints that keep the channel whole, its back bonds free of anions, the anions apart and the film unpolarised. Then r²SCAN relaxed it for up to about eight steps at one k-point, with the channel's inner planes held, and lined up the two sides by the potentials at their atoms. The insulator's edges are medians over 6 cells of the glass alone, which PET-MAD quenched and r²SCAN relaxed. They are from PBE0 with 1/ε∞ of exact exchange, in one snapshot of PET-MAD's zero-point and 300 K vibrations. The channel's edges are HSE06's at r²SCAN's lattice, with the valence edge raised as spin–orbit coupling raises r²SCAN's. The code is our DFT code, but for the channel's lattice and spin–orbit shift and the glass's ε∞, which are VASP's.", "check_against_measurements": {"summary": "This method failed its check, against internal photoemission from one group on 12 channels and photoemission from seven groups on silicon. Between channels, a change in the insulator's conduction edge over the channel's valence edge was 0.68 eV off (root mean square), where 0.5 was allowed and predicting no change gives 0.70. A change of insulator was 0.69 eV off for electrons, against 0.64, and 0.87 for holes, against 0.92. Without silica, both were about twice as far off as predicting no change. Against internal photoemission, the conduction edges of insulators other than silica lay 0.5 eV too low on silicon, on average, and 0.5 eV too high on germanium. Barriers for holes were 0.7 eV too high on average, and Al₂O₃'s and HfO₂'s on silicon 0.9 to 2.3 eV too high. Nine of the alloy channels weren't compared, SiGe among them. The channel's gap, which the barrier for electrons subtracts, is unchecked, as are the density, the permittivity and the bonds.", "properties": {}}, "caveats": ["The potential feels no long-range field, and it sets where the ions near the interface end up, and so the interface's dipole. Melting eight pairs again in r²SCAN moved their mean barriers by up to 0.7 eV, and the standard errors leave that out.", "A stack has a gap if r²SCAN gives it over 0.3 eV at its one k-point. The others are averaged in, and the mean is unsound if they are the majority.", "By our own rule, a cell is partly crystallised if its cations' strongest Bragg peak is over half a perfect crystal's. Glassy ones have 0.15 to 0.4 of it, and some lie between.", "The hybrid's gaps of these glasses can miss those of real films by about 2 eV either way. Silica's is 9.9 eV against a measured 8.9 (Afanas'ev and Stesmans, 2000)."], "against_photoemission": "This very pair wasn't compared. In the check's Al₂O₃ on GaAs, the insulator's conduction edge over the channel's valence edge is 0.12 eV below one group's measured value, and the barrier for holes is 1.19 eV above what follows from that group's gap of the insulator. In the check's AlLaO₃ on GaAs, the insulator's conduction edge over the channel's valence edge is 0.48 eV above one group's measured value, and the barrier for holes is 0.13 eV below what follows from that group's gap of the insulator. This design may miss by another amount.", "this_stack": {"electron_barrier_ev": 1.772, "hole_barrier_ev": 3.414, "r2scan_gap_at_one_k_point_ev": 1.849}, "mean_of_all_stacks": {"electron_barrier_ev": 2.01, "hole_barrier_ev": 3.177, "percent_with_a_gap": 100.0}, "partly_crystallised": false, "strongest_bragg_peak_of_the_cations": 0.259, "mean_atom_of_the_channel_faces": {"bonds_to_insulator_anions": 2.0, "bonds_to_insulator_cations": 0.062, "bonds_along_the_face": 0.0, "share_with_under_four_bonds": 0.0}, "largest_force_left_ev_angstrom": 0.122, "quench_ps": 13.8, "structure_from_learned_potential": {"lattice_angstrom": [[11.336, 0.0, 0.0], [0.0, 11.336, 0.0], [0.0, 0.0, 31.533]], "sites_fractional": [["Ga", 0.012, 0.012, 0.4411], ["Ga", 0.2264, 0.2319, 0.4513], ["Ga", 0.0278, 0.5356, 0.4451], ["Ga", 0.2252, 0.7468, 0.4402], ["Ga", 0.5138, 0.0311, 0.4556], ["Ga", 0.7346, 0.2265, 0.4541], ["Ga", 0.5156, 0.5134, 0.4519], ["Ga", 0.7369, 0.7327, 0.4604], ["As", 0.1294, 0.38, 0.4057], ["As", 0.3755, 0.1308, 0.4074], ["As", 0.1226, 0.8809, 0.3959], ["As", 0.3781, 0.6269, 0.4064], ["As", 0.6334, 0.3787, 0.4077], ["As", 0.8729, 0.1352, 0.4039], ["As", 0.6281, 0.8797, 0.4134], ["As", 0.8715, 0.6352, 0.4059], ["Ga", 0.0004, 0.258, 0.3597], ["Ga", 0.2578, 0.0055, 0.3582], ["Ga", 0.9948, 0.7501, 0.3575], ["Ga", 0.2554, 0.5016, 0.3598], ["Ga", 0.5034, 0.2558, 0.3614], ["Ga", 0.7498, 0.9991, 0.362], ["Ga", 0.5044, 0.7565, 0.3626], ["Ga", 0.7548, 0.5017, 0.3606], ["As", 0.125, 0.125, 0.3146], ["As", 0.375, 0.375, 0.3146], ["As", 0.125, 0.625, 0.3146], ["As", 0.375, 0.875, 0.3146], ["As", 0.625, 0.125, 0.3146], ["As", 0.875, 0.375, 0.3146], ["As", 0.625, 0.625, 0.3146], ["As", 0.875, 0.875, 0.3146], ["Ga", 0.0, 0.0, 0.2696], ["Ga", 0.25, 0.25, 0.2696], ["Ga", 0.0, 0.5, 0.2696], ["Ga", 0.25, 0.75, 0.2696], ["Ga", 0.5, 0.0, 0.2696], ["Ga", 0.75, 0.25, 0.2696], ["Ga", 0.5, 0.5, 0.2696], ["Ga", 0.75, 0.75, 0.2696], ["As", 0.125, 0.375, 0.2247], ["As", 0.375, 0.125, 0.2247], ["As", 0.125, 0.875, 0.2247], ["As", 0.375, 0.625, 0.2247], ["As", 0.625, 0.375, 0.2247], ["As", 0.875, 0.125, 0.2247], ["As", 0.625, 0.875, 0.2247], ["As", 0.875, 0.625, 0.2247], ["Ga", 0.0, 0.25, 0.1798], ["Ga", 0.25, 0.0, 0.1798], ["Ga", 0.0, 0.75, 0.1798], ["Ga", 0.25, 0.5, 0.1798], ["Ga", 0.5, 0.25, 0.1798], ["Ga", 0.75, 0.0, 0.1798], ["Ga", 0.5, 0.75, 0.1798], ["Ga", 0.75, 0.5, 0.1798], ["As", 0.125, 0.125, 0.1348], ["As", 0.375, 0.375, 0.1348], ["As", 0.125, 0.625, 0.1348], ["As", 0.375, 0.875, 0.1348], ["As", 0.625, 0.125, 0.1348], ["As", 0.875, 0.375, 0.1348], ["As", 0.625, 0.625, 0.1348], ["As", 0.875, 0.875, 0.1348], ["Ga", 0.9974, 0.0069, 0.0877], ["Ga", 0.2474, 0.2503, 0.0894], ["Ga", 0.9982, 0.5055, 0.0915], ["Ga", 0.2451, 0.754, 0.0905], ["Ga", 0.5014, 0.9972, 0.0903], ["Ga", 0.7493, 0.2536, 0.0873], ["Ga", 0.504, 0.4987, 0.0909], ["Ga", 0.7488, 0.7519, 0.0881], ["As", 0.1201, 0.3851, 0.0472], ["As", 0.3806, 0.1253, 0.0465], ["As", 0.1339, 0.8875, 0.0429], ["As", 0.3743, 0.6252, 0.0503], ["As", 0.6338, 0.3919, 0.0415], ["As", 0.8753, 0.135, 0.0395], ["As", 0.6155, 0.8693, 0.0426], ["As", 0.892, 0.6394, 0.0432], ["Ga", 0.9821, 0.2958, 0.9971], ["Ga", 0.2828, 0.9871, 0.9979], ["Ga", 0.9935, 0.7922, 0.9968], ["Ga", 0.2693, 0.4903, 0.0052], ["Ga", 0.4897, 0.2694, 0.0046], ["Ga", 0.7442, 0.9958, 0.0011], ["Ga", 0.4701, 0.7492, 0.9995], ["Ga", 0.7882, 0.5102, 0.9968], ["O", 0.7842, 0.1954, 0.7169], ["Al", 0.5895, 0.1118, 0.914], ["Al", 0.6258, 0.7093, 0.6693], ["O", 0.274, 0.5836, 0.9561], ["Y", 0.1161, 0.9278, 0.5995], ["Al", 0.0574, 0.3588, 0.9011], ["Al", 0.6653, 0.1805, 0.6366], ["O", 0.3015, 0.2154, 0.7711], ["O", 0.8387, 0.7798, 0.7786], ["O", 0.8938, 0.6284, 0.6129], ["Al", 0.1574, 0.2569, 0.7524], ["O", 0.1558, 0.4064, 0.7374], ["O", 0.5398, 0.7441, 0.8646], ["O", 0.123, 0.1055, 0.4689], ["Y", 0.6872, 0.6359, 0.8852], ["Al", 0.888, 0.8561, 0.8259], ["O", 0.946, 0.8867, 0.6372], ["O", 0.9461, 0.4823, 0.4912], ["O", 0.6616, 0.406, 0.7609], ["O", 0.3137, 0.9362, 0.7681], ["Al", 0.123, 0.1435, 0.5247], ["O", 0.0734, 0.8726, 0.7451], ["Al", 0.2219, 0.6745, 0.67], ["O", 0.3028, 0.275, 0.6697], ["Y", 0.7098, 0.3718, 0.92], ["Al", 0.5069, 0.9659, 0.6556], ["Y", 0.8581, 0.9127, 0.9188], ["Al", 0.6843, 0.7492, 0.7708], ["O", 0.6528, 0.0237, 0.657], ["O", 0.4478, 0.3379, 0.5812], ["O", 0.7935, 0.9612, 0.554], ["O", 0.3561, 0.5948, 0.8708], ["O", 0.185, 0.0839, 0.6369], ["O", 0.228, 0.4138, 0.8213], ["Y", 0.4128, 0.0654, 0.8171], ["O", 0.8825, 0.3944, 0.7113], ["Y", 0.4068, 0.7387, 0.6006], ["O", 0.454, 0.9697, 0.5074], ["O", 0.606, 0.6337, 0.4809], ["O", 0.1222, 0.1553, 0.7129], ["O", 0.5968, 0.5747, 0.6435], ["O", 0.9672, 0.0475, 0.8951], ["Al", 0.3581, 0.4273, 0.8538], ["O", 0.5038, 0.809, 0.6654], ["Al", 0.0963, 0.5013, 0.8243], ["O", 0.4193, 0.6005, 0.5509], ["O", 0.8416, 0.0032, 0.812], ["O", 0.8468, 0.3655, 0.9754], ["Al", 0.8748, 0.2578, 0.6721], ["O", 0.6177, 0.6324, 0.7999], ["O", 0.9188, 0.3243, 0.8774], ["Al", 0.893, 0.7433, 0.6492], ["O", 0.6118, 0.1443, 0.4817], ["O", 0.9118, 0.9314, 0.4727], ["Y", 0.1466, 0.979, 0.8919], ["O", 0.1573, 0.2558, 0.8803], ["O", 0.8173, 0.749, 0.5109], ["Y", 0.0085, 0.5311, 0.7285], ["Y", 0.5898, 0.3155, 0.8234], ["Al", 0.1697, 0.7244, 0.528], ["O", 0.4927, 0.6796, 0.9467], ["O", 0.9571, 0.4749, 0.8014], ["O", 0.5112, 0.2059, 0.9501], ["O", 0.0384, 0.8562, 0.8396], ["O", 0.4632, 0.4131, 0.4938], ["Y", 0.0792, 0.4588, 0.612], ["Y", 0.3455, 0.1772, 0.6033], ["O", 0.1347, 0.6188, 0.7908], ["O", 0.6284, 0.6683, 0.7243], ["Al", 0.8099, 0.9628, 0.6584], ["O", 0.238, 0.0546, 0.9473], ["O", 0.0188, 0.2953, 0.6507], ["Al", 0.2276, 0.2349, 0.8298], ["O", 0.6571, 0.5014, 0.5541], ["Y", 0.308, 0.4353, 0.5409], ["Y", 0.2002, 0.9741, 0.7051], ["Y", 0.1675, 0.6666, 0.9087], ["O", 0.2393, 0.0736, 0.8423], ["Al", 0.9122, 0.8924, 0.5251], ["Al", 0.858, 0.3993, 0.8328], ["Y", 0.9333, 0.6225, 0.542], ["O", 0.0781, 0.5083, 0.8807], ["O", 0.2467, 0.8285, 0.4902], ["O", 0.245, 0.0591, 0.5493], ["Al", 0.4683, 0.6415, 0.8309], ["O", 0.496, 0.0202, 0.8823], ["O", 0.0149, 0.0249, 0.5487], ["Y", 0.5908, 0.3163, 0.534], ["O", 0.6063, 0.8829, 0.766], ["Al", 0.7865, 0.3253, 0.7474], ["Y", 0.9437, 0.153, 0.8383], ["Y", 0.4349, 0.8466, 0.9069], ["Y", 0.3006, 0.5266, 0.7606], ["O", 0.8115, 0.2748, 0.8011], ["Al", 0.4168, 0.5455, 0.9234], ["O", 0.7842, 0.2861, 0.5085], ["O", 0.6586, 0.2179, 0.8803], ["O", 0.2158, 0.3386, 0.5947], ["O", 0.5581, 0.158, 0.7774], ["O", 0.0394, 0.7917, 0.9394], ["Y", 0.2924, 0.2463, 0.935], ["O", 0.6533, 0.1594, 0.5796], ["O", 0.3948, 0.2641, 0.8454], ["Y", 0.8617, 0.135, 0.5686], ["O", 0.7566, 0.5636, 0.9435], ["O", 0.1444, 0.5828, 0.5558], ["O", 0.1039, 0.5732, 0.6681], ["O", 0.1269, 0.6469, 0.4735], ["O", 0.2641, 0.8221, 0.5649], ["Y", 0.189, 0.8053, 0.7984], ["O", 0.5329, 0.2402, 0.659], ["O", 0.6981, 0.0235, 0.9429], ["O", 0.9093, 0.435, 0.5715], ["Al", 0.3107, 0.933, 0.5253], ["O", 0.9255, 0.7035, 0.7023], ["O", 0.2808, 0.6916, 0.7208], ["Y", 0.7236, 0.045, 0.759], ["O", 0.7331, 0.4589, 0.855], ["O", 0.3555, 0.3571, 0.9904], ["O", 0.4609, 0.4799, 0.8112], ["O", 0.3297, 0.5962, 0.6392], ["O", 0.4549, 0.9878, 0.6039], ["O", 0.4584, 0.4751, 0.7214], ["O", 0.8596, 0.8834, 0.9861], ["O", 0.0061, 0.2437, 0.5353], ["O", 0.7574, 0.3138, 0.6386], ["Y", 0.434, 0.8155, 0.737], ["O", 0.8485, 0.113, 0.6397], ["Y", 0.7527, 0.4901, 0.6128], ["Al", 0.1521, 0.2209, 0.6626], ["O", 0.3859, 0.8754, 0.976], ["Al", 0.9171, 0.3605, 0.5221], ["O", 0.4112, 0.0171, 0.696], ["O", 0.0846, 0.2264, 0.8002], ["O", 0.2085, 0.8253, 0.6538], ["O", 0.7451, 0.7973, 0.6535], ["O", 0.0882, 0.3186, 0.9534], ["Al", 0.9283, 0.832, 0.7335], ["Al", 0.5769, 0.5317, 0.7544], ["O", 0.3806, 0.7036, 0.7916], ["O", 0.8072, 0.7929, 0.8684], ["O", 0.2591, 0.8214, 0.8797], ["O", 0.2339, 0.2712, 0.5075], ["Al", 0.5696, 0.627, 0.5372], ["O", 0.5751, 0.7682, 0.5637], ["O", 0.3387, 0.4097, 0.9085], ["Y", 0.6026, 0.9623, 0.5558], ["Y", 0.4398, 0.4397, 0.6493], ["Y", 0.4377, 0.205, 0.7183], ["O", 0.0314, 0.7935, 0.545], ["O", 0.838, 0.946, 0.714], ["O", 0.5546, 0.483, 0.9044]]}, "structure_after_r2scan": {"lattice_angstrom": [[11.336, 0.0, 0.0], [0.0, 11.336, 0.0], [0.0, 0.0, 31.533]], "sites_fractional": [["Ga", 0.0089, 0.0017, 0.4407], ["Ga", 0.2236, 0.2218, 0.4512], ["Ga", 0.0258, 0.5258, 0.445], ["Ga", 0.2241, 0.7388, 0.4397], ["Ga", 0.5107, 0.0216, 0.4555], ["Ga", 0.7326, 0.2182, 0.4528], ["Ga", 0.5134, 0.5027, 0.4514], ["Ga", 0.7345, 0.7218, 0.4602], ["As", 0.1295, 0.3736, 0.4055], ["As", 0.3741, 0.1246, 0.4074], ["As", 0.1232, 0.8751, 0.3956], ["As", 0.3776, 0.621, 0.4064], ["As", 0.6337, 0.373, 0.407], ["As", 0.8727, 0.1291, 0.4035], ["As", 0.6273, 0.8732, 0.4135], ["As", 0.8709, 0.6291, 0.4059], ["Ga", 0.9989, 0.2548, 0.3596], ["Ga", 0.2561, 0.0032, 0.3582], ["Ga", 0.9925, 0.747, 0.3576], ["Ga", 0.2533, 0.499, 0.3597], ["Ga", 0.5012, 0.2525, 0.3616], ["Ga", 0.7473, 0.9954, 0.362], ["Ga", 0.5026, 0.7535, 0.3627], ["Ga", 0.753, 0.4991, 0.3603], ["As", 0.125, 0.125, 0.3146], ["As", 0.375, 0.375, 0.3146], ["As", 0.125, 0.625, 0.3146], ["As", 0.375, 0.875, 0.3146], ["As", 0.625, 0.125, 0.3146], ["As", 0.875, 0.375, 0.3146], ["As", 0.625, 0.625, 0.3146], ["As", 0.875, 0.875, 0.3146], ["Ga", 0.0, 0.0, 0.2696], ["Ga", 0.25, 0.25, 0.2696], ["Ga", 0.0, 0.5, 0.2696], ["Ga", 0.25, 0.75, 0.2696], ["Ga", 0.5, 0.0, 0.2696], ["Ga", 0.75, 0.25, 0.2696], ["Ga", 0.5, 0.5, 0.2696], ["Ga", 0.75, 0.75, 0.2696], ["As", 0.125, 0.375, 0.2247], ["As", 0.375, 0.125, 0.2247], ["As", 0.125, 0.875, 0.2247], ["As", 0.375, 0.625, 0.2247], ["As", 0.625, 0.375, 0.2247], ["As", 0.875, 0.125, 0.2247], ["As", 0.625, 0.875, 0.2247], ["As", 0.875, 0.625, 0.2247], ["Ga", 0.0, 0.25, 0.1798], ["Ga", 0.25, 0.0, 0.1798], ["Ga", 0.0, 0.75, 0.1798], ["Ga", 0.25, 0.5, 0.1798], ["Ga", 0.5, 0.25, 0.1798], ["Ga", 0.75, 0.0, 0.1798], ["Ga", 0.5, 0.75, 0.1798], ["Ga", 0.75, 0.5, 0.1798], ["As", 0.125, 0.125, 0.1348], ["As", 0.375, 0.375, 0.1348], ["As", 0.125, 0.625, 0.1348], ["As", 0.375, 0.875, 0.1348], ["As", 0.625, 0.125, 0.1348], ["As", 0.875, 0.375, 0.1348], ["As", 0.625, 0.625, 0.1348], ["As", 0.875, 0.875, 0.1348], ["Ga", 0.9979, 0.004, 0.0876], ["Ga", 0.2501, 0.2467, 0.0891], ["Ga", 0.9997, 0.503, 0.091], ["Ga", 0.246, 0.7526, 0.0908], ["Ga", 0.503, 0.9941, 0.0896], ["Ga", 0.7494, 0.2514, 0.0873], ["Ga", 0.5046, 0.4974, 0.0911], ["Ga", 0.7504, 0.7492, 0.0875], ["As", 0.1181, 0.376, 0.0468], ["As", 0.3809, 0.1195, 0.0448], ["As", 0.1333, 0.8822, 0.043], ["As", 0.371, 0.6196, 0.0506], ["As", 0.6315, 0.3883, 0.0424], ["As", 0.8702, 0.1251, 0.0394], ["As", 0.6126, 0.8607, 0.0417], ["As", 0.8892, 0.631, 0.042], ["Ga", 0.9722, 0.2853, 0.9986], ["Ga", 0.2831, 0.9762, 0.9972], ["Ga", 0.9936, 0.7824, 0.9973], ["Ga", 0.2689, 0.4808, 0.006], ["Ga", 0.494, 0.2628, 0.0034], ["Ga", 0.7424, 0.9831, 0.9989], ["Ga", 0.4664, 0.7377, 0.9981], ["Ga", 0.7817, 0.4985, 0.9963], ["O", 0.7745, 0.173, 0.7155], ["Al", 0.5915, 0.0938, 0.9128], ["Al", 0.62, 0.6908, 0.6666], ["O", 0.2661, 0.5648, 0.955], ["Y", 0.1111, 0.9108, 0.5989], ["Al", 0.0413, 0.3424, 0.9], ["Al", 0.6573, 0.1582, 0.6344], ["O", 0.2916, 0.1893, 0.7688], ["O", 0.8309, 0.7551, 0.7775], ["O", 0.8895, 0.6097, 0.6119], ["Al", 0.1475, 0.2345, 0.7521], ["O", 0.1464, 0.3843, 0.7372], ["O", 0.5312, 0.7192, 0.8628], ["O", 0.1199, 0.0962, 0.4681], ["Y", 0.6779, 0.6108, 0.8847], ["Al", 0.8792, 0.8299, 0.8253], ["O", 0.9396, 0.8698, 0.6361], ["O", 0.9454, 0.4671, 0.4906], ["O", 0.6533, 0.3834, 0.7585], ["O", 0.3034, 0.9142, 0.7678], ["Al", 0.1211, 0.1291, 0.5244], ["O", 0.0633, 0.8528, 0.7452], ["Al", 0.2127, 0.6551, 0.6691], ["O", 0.2926, 0.2528, 0.67], ["Y", 0.6925, 0.3466, 0.9218], ["Al", 0.4984, 0.945, 0.6549], ["Y", 0.8574, 0.886, 0.918], ["Al", 0.6771, 0.7252, 0.7681], ["O", 0.645, 0.0005, 0.6544], ["O", 0.446, 0.3218, 0.58], ["O", 0.7901, 0.9458, 0.5519], ["O", 0.3457, 0.5719, 0.8708], ["O", 0.1783, 0.0646, 0.6366], ["O", 0.2157, 0.3904, 0.8213], ["Y", 0.4013, 0.0491, 0.8169], ["O", 0.8747, 0.3722, 0.7099], ["Y", 0.4026, 0.7209, 0.5998], ["O", 0.4532, 0.9579, 0.5073], ["O", 0.6034, 0.6226, 0.4802], ["O", 0.1078, 0.134, 0.7124], ["O", 0.586, 0.5578, 0.6402], ["O", 0.9614, 0.025, 0.8944], ["Al", 0.3466, 0.4038, 0.8536], ["O", 0.4967, 0.7881, 0.665], ["Al", 0.0842, 0.4791, 0.8229], ["O", 0.4164, 0.5851, 0.5496], ["O", 0.8343, 0.9777, 0.8113], ["O", 0.8385, 0.3524, 0.9761], ["Al", 0.865, 0.2379, 0.6706], ["O", 0.602, 0.6101, 0.7953], ["O", 0.9064, 0.3024, 0.8764], ["Al", 0.8875, 0.7255, 0.6478], ["O", 0.6071, 0.1384, 0.479], ["O", 0.9106, 0.9154, 0.471], ["Y", 0.1415, 0.9588, 0.893], ["O", 0.1439, 0.2378, 0.8814], ["O", 0.8157, 0.7343, 0.5104], ["Y", 0.0001, 0.5104, 0.7276], ["Y", 0.5805, 0.2955, 0.8215], ["Al", 0.1663, 0.7106, 0.5271], ["O", 0.484, 0.6631, 0.946], ["O", 0.9447, 0.4519, 0.8007], ["O", 0.5551, 0.2056, 0.9522], ["O", 0.029, 0.8274, 0.8405], ["O", 0.4602, 0.3998, 0.4922], ["Y", 0.0743, 0.4397, 0.611], ["Y", 0.3446, 0.1607, 0.605], ["O", 0.1242, 0.5956, 0.7893], ["O", 0.6341, 0.6427, 0.7203], ["Al", 0.802, 0.9431, 0.6571], ["O", 0.2304, 0.0444, 0.9476], ["O", 0.0103, 0.2741, 0.6485], ["Al", 0.2146, 0.2143, 0.8308], ["O", 0.6542, 0.4852, 0.5525], ["Y", 0.3053, 0.4206, 0.5402], ["Y", 0.1901, 0.9536, 0.7052], ["Y", 0.1608, 0.6479, 0.9069], ["O", 0.2272, 0.0538, 0.8424], ["Al", 0.9097, 0.8769, 0.5236], ["Al", 0.8447, 0.3765, 0.832], ["Y", 0.9299, 0.6066, 0.5418], ["O", 0.0668, 0.4895, 0.8794], ["O", 0.2455, 0.8171, 0.4902], ["O", 0.2422, 0.0454, 0.5492], ["Al", 0.4574, 0.6177, 0.8295], ["O", 0.4887, 0.0056, 0.8836], ["O", 0.0115, 0.0095, 0.5474], ["Y", 0.5866, 0.3002, 0.5323], ["O", 0.5994, 0.8584, 0.763], ["Al", 0.7789, 0.3023, 0.746], ["Y", 0.9331, 0.1294, 0.838], ["Y", 0.4324, 0.8276, 0.9053], ["Y", 0.2926, 0.5052, 0.7599], ["O", 0.8017, 0.252, 0.7997], ["Al", 0.4071, 0.5244, 0.9233], ["O", 0.7834, 0.2698, 0.5078], ["O", 0.6541, 0.1967, 0.8766], ["O", 0.2183, 0.3281, 0.5952], ["O", 0.5479, 0.135, 0.7762], ["O", 0.0389, 0.7777, 0.9395], ["Y", 0.2592, 0.2392, 0.9402], ["O", 0.6481, 0.1404, 0.5773], ["O", 0.3832, 0.242, 0.8429], ["Y", 0.857, 0.1191, 0.5669], ["O", 0.7512, 0.5473, 0.9428], ["O", 0.1396, 0.5681, 0.5545], ["O", 0.097, 0.5511, 0.6676], ["O", 0.1267, 0.6365, 0.4724], ["O", 0.2602, 0.8068, 0.5646], ["Y", 0.1793, 0.7829, 0.7979], ["O", 0.5172, 0.2068, 0.6548], ["O", 0.6964, 0.9984, 0.9404], ["O", 0.903, 0.4181, 0.5707], ["Al", 0.3098, 0.9197, 0.5259], ["O", 0.9192, 0.6842, 0.7008], ["O", 0.2733, 0.6692, 0.7197], ["Y", 0.7148, 0.0224, 0.7585], ["O", 0.7189, 0.4358, 0.8537], ["O", 0.3582, 0.3497, 0.9899], ["O", 0.4485, 0.4567, 0.8124], ["O", 0.3204, 0.5793, 0.6373], ["O", 0.4465, 0.9651, 0.6031], ["O", 0.451, 0.4572, 0.7192], ["O", 0.8605, 0.8731, 0.9863], ["O", 0.0052, 0.2295, 0.5361], ["O", 0.7441, 0.2955, 0.6382], ["Y", 0.4234, 0.7952, 0.7366], ["O", 0.8371, 0.095, 0.6381], ["Y", 0.7465, 0.4721, 0.6117], ["Al", 0.1419, 0.1993, 0.6627], ["O", 0.3842, 0.8648, 0.9746], ["Al", 0.9157, 0.3451, 0.5215], ["O", 0.4029, 0.9933, 0.6957], ["O", 0.0752, 0.204, 0.8001], ["O", 0.1976, 0.8063, 0.6539], ["O", 0.7391, 0.7782, 0.6508], ["O", 0.074, 0.3096, 0.9532], ["Al", 0.9193, 0.8111, 0.7327], ["Al", 0.5748, 0.5117, 0.7491], ["O", 0.3671, 0.6817, 0.7913], ["O", 0.7979, 0.7684, 0.868], ["O", 0.2545, 0.8028, 0.8794], ["O", 0.2315, 0.258, 0.5074], ["Al", 0.5672, 0.6112, 0.5365], ["O", 0.5725, 0.7504, 0.5637], ["O", 0.3331, 0.3835, 0.9082], ["Y", 0.5996, 0.9428, 0.5565], ["Y", 0.4286, 0.4238, 0.6469], ["Y", 0.4291, 0.1819, 0.7171], ["O", 0.0279, 0.7784, 0.544], ["O", 0.8291, 0.9251, 0.7129], ["O", 0.5461, 0.4635, 0.9065]]}, "definitions": "The barrier for holes is the channel's valence edge less the insulator's, and that for electrons is the insulator's conduction edge less the channel's. By our own rule, the glass's valence edge passes over one filled level for every 20 anions, which in oxides usually puts it 0.2 to 0.7 eV under the highest, and with nitrogen can put it further. Its conduction edge passes over up to as many empty levels that are spread over fewer than ten atoms.", "run_times": ["r²SCAN and HSE06 on the channel's crystal in our DFT code (8 atoms): 46 s on 16 vCPUs (Intel Xeon).", "melt, quench and vibrations of the glass with PET-MAD, 6 runs (110 atoms): 1,494 to 2,301 s each on 4 vCPUs (AMD EPYC).", "r²SCAN relaxation of the glass in our DFT code, 6 runs (110 atoms): 90 to 662 s each on 16 vCPUs (AMD EPYC, Intel Xeon).", "levels of the glass in our DFT code, once with HSE06 and twice with dielectric-dependent PBE0, 6 runs (110 atoms): 173 to 328 s each on 16 vCPUs (AMD EPYC, Intel Xeon).", "melt and quench of the insulator on the channel with PET-MAD, 10 runs (240 atoms): 968 to 1,513 s each on 16 vCPUs (AMD EPYC, Intel Xeon).", "r²SCAN relaxation of the stack in our DFT code, 10 runs (240 atoms): 226 to 551 s each on 16 vCPUs (Intel Xeon)."]}